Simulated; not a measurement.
{"formula": "La2FeC2", "space_group": "Pnma", "property": "band gap", "method": {"name": "HSE06, without phonons or spin–orbit coupling", "program": "dft", "known_error": "In our tests HSE06 closed several narrow gaps, of up to 0.3 eV, and an optical one of 0.75 eV. A zero can also be false where the real crystal has a lower symmetry."}, "notes": ["The remaining notes are on the crystal's structure and ground state.", "r²SCAN puts the magnetic metals Cr, Fe and Co too low in energy beside many of their compounds, so one that has been made can seem unstable, most of all where that element is among its competing phases.", "r²SCAN can give a metal moments that are too large, or that the real one lacks, and can choose the wrong order."], "caution": "The crystal's structure or ground state is in some doubt; see the notes after the results.", "structure": {"cell": {"a": 6.057, "b": 5.298, "c": 11.163}, "sites": [["La", "4c", 0.0519, 0.25, 0.2099], ["La", "4c", 0.2288, 0.25, 0.5453], ["Fe", "4c", 0.2379, 0.25, 0.8371], ["C", "4c", 0.2278, 0.25, -0.002], ["C", "4c", 0.4911, 0.25, 0.7526]], "relaxed_in": "r²SCAN", "starting_structure": "a guess, made by putting other elements into a known structure and scaling its cell"}, "values": {"band_gap_eV": 0.0}, "ground_state": {"method": "r²SCAN", "program": "dft", "energy_above_hull_meV_per_atom": 123, "band_gap_eV": 0.0, "magnetic_order": "antiferromagnetic"}, "notes_on_the_results": {"notes": ["The remaining notes are on the crystal's structure and ground state.", "The crystal's relaxation moved far from the starting structure."]}, "run_times": {"this_property": ["HSE06 single point with band energies (20 atoms, 75 k-points, bands at 10 k-points, spin-polarised): 2.8 min on 16 vCPUs (AMD EPYC).", "HSE06 single point (20 atoms, 75 k-points, spin-polarised): 1.8 min on 16 vCPUs (AMD EPYC).", "Together these used 72 vCPU-minutes."]}}